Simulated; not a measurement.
{"formula": "Na3BP2", "space_group": "P2_1/c", "property": "point defect", "of": {"defect": "Si on B's site"}, "method": {"name": "r²SCAN supercell at one k-point, searched from several starting structures in PBEsol, corrected for its size, and set against HSE06's band edges", "program": "VASP 6.6.1, with our DFT code for the band edges and the permittivity, and pydefect 0.10.1 for the correction"}, "notes": ["Charges from +1 to −3 were calculated, in a supercell of 72 atoms whose images lie 11.6 Å apart. There, at one mean-value k-point, away from Γ, VASP relaxed 17 defect structures with PBEsol, and then, with r²SCAN, the best at each charge that the defect held. A relaxation stops, often at its first step in the second functional, once it is predicted to gain under 4 meV more in the first or 8 meV in the second, and that gain is counted. One that runs out of steps may have up to 50 meV left. The size correction (after Kumagai and Oba) uses a static permittivity of 7.0 to 12.3 by axis.", "The remaining notes are on the crystal's structure and ground state.", "The gap in r²SCAN is typically 20 to 30% too narrow, by our tests."], "caution": "Some of these results are doubtful; see the notes after them.", "structure": {"cell": {"a": 6.97, "b": 9.227, "c": 9.112, "beta": 110.91}, "sites": [["Na", "4e", 0.2226, 0.0258, 0.3898], ["Na", "4e", 0.2417, 0.0676, 0.9761], ["Na", "4e", 0.2628, 0.7144, 0.1823], ["B", "4e", 0.226, 0.1715, 0.6821], ["P", "4e", 0.002, 0.7241, 0.3644], ["P", "4e", 0.4475, 0.0605, 0.732]], "relaxed_in": "r²SCAN", "starting_structure": "a measured one from the Crystallography Open Database"}, "values": {"host_band_gap_eV": 2.61, "stable_charges": [1, 0, -1], "transition_levels": [{"charges": "+1/0", "above_valence_band_eV": 0.93, "below_conduction_band_eV": 1.68}, {"charges": "0/-1", "above_valence_band_eV": 1.53, "below_conduction_band_eV": 1.08}], "formation_energy_with_fermi_level_at_valence_band_top_eV": {"+1": 0.85, "0": 1.78, "-1": 3.31, "-2": 5.96, "-3": 9.34}, "formation_energy_with_fermi_level_in_mid_gap_eV": 1.78, "growth_for_these_energies": {"favours_the_defect": "most", "chemical_potentials_from_elements_at_0_K_eV": {"Si": -0.86, "B": -0.26}, "in_equilibrium_with": ["the phases into which the crystal would decompose, in its place", "solid BP from the Materials Project", "solid Na₃P from the Materials Project", "solid B₆P from the Materials Project", "solid Na₅SiP₃ from the Materials Project"]}, "unpaired_electrons": {"+1": 0, "0": 1, "-1": 0}, "capture_of_a_carrier": {"charge_before": -1, "captures": "hole", "zero_phonon_line_eV": 1.53, "relaxation_energy_eV": 0.65, "mean_phonon_energy_meV": 36, "huang_rhys_factor": 17.9, "classical_barrier_to_nonradiative_capture_eV": 0.3, "emission_peak_if_radiative_eV": 0.88, "emission_width_at_300_K_eV": 0.46}}, "ground_state": {"method": "r²SCAN", "program": "our DFT code", "energy_above_hull_meV_per_atom": 6, "magnetic_order": "none"}, "notes_on_the_results": {"notes": ["Aligned by the mean electrostatic potential, HSE06's valence-band top lies 0.24 eV below r²SCAN's, and its conduction-band bottom 0.06 eV above r²SCAN's, whose gap is 2.31 eV with the supercell's settings. Unless it is said below, a deep level stays put while those edges move, so its depth changes by that edge's shift.", "At a charge of +1, it has 2 P at 2.02 Å, where B had 2 P at 1.77 Å. At a charge of 0, with one unpaired electron and 86% of the atoms' spin on one Si and two P, it has 2 P at 2.11 Å, where B had 2 P at 1.77 Å, and lies 0.5 Å off the site. At a charge of −1, it has 2 P at 2.17 Å, where B had 2 P at 1.77 Å, and lies 0.7 Å off the site.", "These energies put the crystal 6 meV per atom above its competing phases of other formulas, which is within the functional's error, so it is taken as level with them, which narrows the chemical potentials' range or fixes them.", "At a charge of −1 the defect can capture a hole from the valence-band top, which frees 1.53 eV. The atoms then move, by 3.3 amu^½ Å in mass-weighted distance, and give 0.65 eV to phonons, so the emission peaks at 0.88 eV. Of that relaxation, 0.20 eV is the correction for the cell's size, mostly for the ions' polarisation beyond it. The motion and its forces are only those within the cell. By the forces that set off that motion, the phonons' mean energy is 36 meV, and so the Huang–Rhys factor is 18. That makes the band 0.36 eV wide at half its height in the cold, and 0.46 eV at 300 K. The two states' parabolas cross 0.30 eV up, which is the classical barrier to capture without light. Any error in HSE06's gap passes into these energies. Stiff modes rule the phonons' mean energy, so the Huang–Rhys factor is a lower bound. In our tests in GaN, this method's emission peaks were 0.15 to 0.9 eV too low.", "The supercell's shape and volume were held, and the strain around this Si reaches its images, so the formation energies may be too high or too low.", "At a charge of −3, where it isn't stable, the last carriers may be the band's own, which only so small a cell holds near the defect. Only the nearest neighbours are listed, so longer bonds may be left out. HSE06 often makes so wide a gap too narrow, by a few tenths of an eV or, in the widest, by over 2 eV, so levels may lie further from one edge or both than is given, and one just inside the true gap may be missed. The edges' error also passes into the formation energies of charged states, and of those with a shallow or localised carrier.", "The remaining notes are on the crystal's structure and ground state.", "An estimate puts this formula's other structure higher. It rests on a stored DFT result in our DFT code's r²SCAN+rVV10, shifted by a fit to the scale of our DFT code's r²SCAN. Only the shift depends on a structure that a learned potential relaxed."], "on_the_method": {"known_error": "Twenty donors' levels were 0.15 eV from measured ones on average, but the seven deeper than 0.1 eV were 0.4 off and the worst 1.4; formation energies were 0.5 eV off for Schottky and Frenkel pairs, nearly all in halides, and a like calculation of neutral oxygen vacancies was 0.8 eV off."}}, "run_times": {"this_property": ["Our DFT code, r²SCAN single point (24 atoms, 20 k-points): 23 s on 4 vCPUs (AMD EPYC 7R43).", "Our DFT code, HSE06 single point with band energies (24 atoms, 20 k-points, bands at 4 k-points): 3.0 min on 32 vCPUs (Intel Xeon).", "Our DFT code, r²SCAN single point with band energies (24 atoms, 40 k-points, bands at 4 k-points): 9 s on 16 vCPUs (AMD EPYC).", "Our DFT code, r²SCAN DFPT Γ-point phonons, permittivity and Born charges with their ground state (24 atoms, 24 k-points, further k-points of its own for the field's response): 60 s on 16 vCPUs (AMD EPYC).", "pydefect, finite-size charge corrections, 19 runs: 2 to 3 s each on 4 vCPUs, summing to 40 s.", "Its runs, timed or not, include those on the perfect crystal, and any on an element, but not those behind its hull of competing phases."]}}